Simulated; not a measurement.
{"formula": "Y2CSe", "space_group": "R-3m", "property": "dielectric response", "method": {"name": "r²SCAN perturbation theory, at 0 K", "program": "dft", "known_error": "In our tests against measurements, in r²SCAN, electronic permittivities were typically 5% off (81 crystals)."}, "caution": "Some of these results are doubtful; see the notes after them.", "values": {"static_permittivity": null, "electronic_permittivity": null, "ionic_permittivity": null, "refractive_index": null, "principal_refractive_indices": null, "birefringence": null, "reflectance_below_the_gap": null, "electronic_polarisability_Å3_per_formula_unit": null, "static_permittivity_tensor": null, "electronic_permittivity_tensor": null, "born_charges_e": null, "infrared_active_frequencies_cm-1": null, "permittivity_that_each_adds": null, "other_optical_frequencies_cm-1": null, "highest_polar_longitudinal_frequency_cm-1": null}, "structure": {"cell": {"a": 3.77, "c": 19.7}, "sites": [["Y", "6c", 0, 0, 0.2658], ["C", "3a", 0, 0, 0], ["Se", "3b", 0, 0, 0.5]], "relaxed_in": "r²SCAN", "starting_structure": "a calculated one from the Alexandria database"}, "ground_state": {"method": "r²SCAN", "program": "dft", "energy_above_hull_meV_per_atom": 0, "magnetic_order": "none"}, "notes_on_the_results": {"notes": ["The k-mesh may be coarse for the vibrations. It wasn't refined further, since a small error in their forces would change the static permittivity by under 4%.", "The numbers that follow are only as calculated, and are too unsure to count as results. In r²SCAN the gap is only 0.10 eV, just under our limit of 0.1 eV, below which the response to a field may not be converged.", "Electronic permittivity ε∞, with the ions held: 14.75 in the plane of a and b and 11.45 along c, with a mean of 13.65. Well below the gap and above the vibrations, the mean gives a refractive index of 3.694, and the birefringence is 0.456, with the lower index for a field along c. The least direct gap is only 0.49 eV in r²SCAN, whose gaps are usually too narrow, so the electronic permittivity and the figures that grow with it may be too large. In our tests r²SCAN's ε∞ was 7% above measurement in GaAs, but 29% in Cu₂O, whose band edge has d states.", "Born charges in e, as means over directions: Y +4.20 (principal values +3.63, +4.49 and +4.49), C −5.31 (principal values −6.03, −6.03 and −3.88), Se −3.10.", "Static permittivity, with the ions free and the cell held: 64.5 in the plane of a and b and 23.5 along c, with a mean of 50.9. Of the 37.2 that the ions add to the mean permittivity, 17.4 comes from the vibration at 130 cm⁻¹ (kinetic energy 66% Se and 33% Y) and 15.8 from that at 271 cm⁻¹ (94% C). The polar vibrations' mean frequency, weighted by what each adds and taken over inverse squares, is 167 cm⁻¹.", "Optical vibrations at Γ, without the longitudinal shift, in cm⁻¹: 130* (×2), 133 (×2), 185*, 256, 271* (×2), 448*. Those marked * are infrared-active. The lowest optical vibration's kinetic energy is 66% Se and 33% Y, and the highest one's 95% C. With the field that a long polar wave brings, the highest frequency in any direction is 523 cm⁻¹.", "The remaining notes are on the crystal's structure and ground state.", "In r²SCAN, a gap as narrow as this crystal's is often half the real one, or less."]}, "run_times": {"this_property": ["r²SCAN DFPT Γ-point phonons, permittivity and Born charges with their ground state (4 atoms, 500 k-points, further k-points of its own for the field's response): 1.9 min on 4 vCPUs (Intel Xeon Platinum 8488C)."]}}